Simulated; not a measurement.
{"formula": "HgAl2Se4", "space_group": "I-4", "property": "point defect", "of": {"defect": "Se on Hg's site"}, "method": {"name": "DD-RSH-CAM supercell at one k-point, with the atoms held where r²SCAN left them after a search in PBEsol, and corrected for its size", "program": "VASP 6.6.1, with our DFT code for the band gap and the permittivities, and pydefect 0.10.1 for the correction"}, "notes": ["Charges from +4 to −2 were calculated, in a supercell of 56 atoms whose images lie 11.6 Å apart. There, at one mean-value k-point, away from Γ, VASP relaxed 29 defect structures with PBEsol, and then, with r²SCAN, the best at each charge that the defect held. A relaxation stops, often at its first step in the second functional, once it is predicted to gain under 4 meV more in the first or 8 meV in the second, and that gain is counted. One that runs out of steps may have up to 50 meV left. The size correction (after Kumagai and Oba) uses a static permittivity of 10.0 to 11.5 by axis.", "Only the nearest neighbours are listed, so longer bonds may be left out.", "The remaining notes are on the crystal's structure and ground state.", "The gap in r²SCAN is typically 20 to 30% too narrow, by our tests.", "With spin–orbit coupling a gap in r²SCAN is usually too narrow, so it needn't be nearer the real one than the gap without."], "caution": "Some of these results are doubtful; see the notes after them.", "values": {"host_band_gap_eV": 2.9, "stable_charges": [2, 1, 0, -2], "transition_levels": [{"charges": "+2/+1", "above_valence_band_eV": 0.42, "below_conduction_band_eV": 2.48}, {"charges": "+1/0", "above_valence_band_eV": 0.95, "below_conduction_band_eV": 1.95}, {"charges": "0/-2", "above_valence_band_eV": 2.18, "below_conduction_band_eV": 0.72}]}, "structure": {"cell": {"a": 5.811, "c": 10.819}, "sites": [["Hg", "2a", 0, 0, 0], ["Al", "2b", 0, 0, 0.5], ["Al", "2c", 0, 0.5, 0.25], ["Se", "8g", 0.2279, 0.2307, 0.6377]], "relaxed_in": "r²SCAN", "starting_structure": "a measured one from the Crystallography Open Database"}, "ground_state": {"method": "r²SCAN", "program": "our DFT code", "energy_above_hull_meV_per_atom": 0, "magnetic_order": "none"}, "notes_on_the_results": {"notes": ["VASP then ran DD-RSH-CAM on five of the defect's structures and on the perfect cell, with the atoms held. Those are the states that were stable in r²SCAN or might become so, and the hybrid hasn't tested any other charge. The valence-band top is the perfect cell's highest level, moved by r²SCAN's step from its k-point to the true top, and the gap of 2.9 eV is DD-RSH-CAM's by our DFT code. These values leave out spin–orbit coupling, which narrows the ground state's gap by 0.12 eV. DD-RSH-CAM's share of exact exchange falls from 100% at short range to 16% at long range, which is the inverse of the crystal's electronic permittivity, and is half way between at 0.4 Å.", "As the Fermi level rises through the gap, the defect's charge goes from +2 to +1, then 0, then −2. (+2/+1) lies 0.42 eV above the valence-band top and 2.48 eV below the conduction-band bottom. (+1/0) lies 0.95 eV above the valence-band top and 1.95 eV below the conduction-band bottom. (0/−2) lies 2.18 eV above the valence-band top and 0.72 eV below the conduction-band bottom. It takes more than one electron at once (negative U), and there the charge −1 lies 0.14 eV higher.", "Counting from the valence-band top, the study from r²SCAN's energies, in HSE06's gap of 2.4 eV, has (+2/+1) at 0.32 eV; (+1/0) at 0.83 eV; (0/−2) at 1.87 eV. That puts (+2/+1) 2.09 eV, (+1/0) 1.58 eV and (0/−2) 0.54 eV below HSE06's conduction-band bottom.", "At a charge of +2, it has 4 Se at 2.58 to 2.67 Å, where Hg had 4 Se at 2.68 Å. At a charge of +1, with one unpaired electron and 86% of the atoms' spin on two Se, it has 3 Se at 2.48 to 2.69 Å, where Hg had 4 Se at 2.68 Å (of which 1 Se is now 3.18 Å away), and lies 0.6 Å off the site. At a charge of 0, it has 3 Se at 2.46 to 2.70 Å, where Hg had 4 Se at 2.68 Å (of which 1 Se is now 3.52 Å away), and lies 0.9 Å off the site. At a charge of −2, it has 2 Al at 2.46 to 2.62 Å and 2 Se at 2.49 to 2.87 Å, where Hg had 4 Se at 2.68 Å (of which 2 Se are now 3.61 to 3.71 Å away), and lies 1.6 Å off the site, and one Se atom has moved 0.9 Å away from the defect's site.", "In the study in r²SCAN, the last hole at a charge of +2 is bound hardly more deeply, if at all, than one that traps itself in the perfect crystal, which gains 0.24 eV with its self-interaction avoided. So it may belong or pass to the host, and that charge may not be stable.", "The remaining notes are on the crystal's structure and ground state.", "Learned potentials relaxed some other structures of this formula and put them higher, and DFT didn't calculate them, so one may still be lower."], "on_the_method": {"known_error": "This sort of defect wasn't checked systematically, but donors' levels deeper than 0.1 eV were 0.4 eV from measured ones on average, and anion vacancies' 0.2 eV."}}, "run_times": {"this_property": ["Our DFT code, r²SCAN DFPT permittivity and Born charges with their ground state (7 atoms, 75 k-points, 7×7×7 k-mesh for the density and further k-points of its own for the field's response): 35 s on 16 vCPUs (AMD EPYC).", "Our DFT code, RPA@r²SCAN dielectric matrix at one q-point with its ground state (7 atoms, 4 k-points, 762 empty bands, 150 eV screening cutoff): 10 s on 16 vCPUs (Intel Xeon).", "Our DFT code, DD-RSH-CAM single point (7 atoms, 4×4×4 k-mesh): 27 s on 16 vCPUs (Intel Xeon).", "Our DFT code, DD-RSH-CAM's screened stand-in single point with band energies (7 atoms, 4×4×4 k-mesh, bands at 1 k-point): 48 s on 16 vCPUs (Intel Xeon).", "Our DFT code, r²SCAN single point (7 atoms, 4×4×4 k-mesh): 8 s on 4 vCPUs (Intel Xeon).", "Our DFT code, HSE06 single point with band energies (7 atoms, 4×4×4 k-mesh, bands at 1 k-point): 36 s on 16 vCPUs (Intel Xeon).", "Our DFT code, r²SCAN single point with band energies (7 atoms, 5×5×5 k-mesh, bands at 4 k-points): 9 s on 4 vCPUs (Intel Xeon).", "Our DFT code, r²SCAN DFPT Γ-point phonons, permittivity and Born charges with their ground state (7 atoms, 75 k-points, 7×7×7 k-mesh for the density and further k-points of its own for the field's response): 49 s on 16 vCPUs (AMD EPYC).", "pydefect, finite-size charge corrections, 31 runs: 2 to 3 s each on 4 vCPUs, summing to 70 s.", "Its runs, timed or not, include those on the perfect crystal, and the semilocal search for the defect's structures."]}}